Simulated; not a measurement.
{"step": "RuF5* + Zn* → RuF4* + ZnF*", "face": "Ru(0001)", "about": "Part of a network of reactions for the thermal atomic layer deposition of Ru on itself. The slab was cut from the crystal at rev-vdW-DF2's lattice (a = 2.711, c = 4.276 Å), and is 6.4 Å thick, with its lowest 50% of atoms held. In rev-vdW-DF2's tests of this slab with Cl, CO and an adatom, a finer k-mesh than the energies' moved an energy of adsorption by up to 0.01 eV (0.5%), a wider cell (where the site was the same) by 0.01 eV (0.6%), and more held layers by 0.07 eV (3.3%), where the percentages are of those energies' mean size.", "method": "Plane-wave PAW DFT in our DFT code. rev-vdW-DF2 made the structures and vibrations, from starts that learned potentials proposed, and r²SCAN+rVV10, optB88-vdW and RPBE are single points on those structures. optB88-vdW is close kin to rev-vdW-DF2, so their agreement shows little, and RPBE has no dispersion, so it binds large fragments too weakly. A star marks what is adsorbed. Each fragment is alone in its cell on a clean face, where a film that grows is crowded and rough. Energies are electronic, with no zero-point energy unless they say so. The slab is Ru64, with its lowest 32 atoms held, in a cell of 1.02 nm² by 22.5 Å, with a dipole correction. Its k-mesh is 2×2 shifted for structures and 3×3 shifted for energies, which are extrapolated from a Gaussian smearing of 0.2 eV. Each energy had a search for lower electronic states. rev-vdW-DF2's also tested for a magnet, and the other methods have spin only where it found one. Wavenumbers are with the slab held still, so by the reduced mass the stretch of a bond to one of its atoms is too low, by up to about half where that atom is much the lighter. Reactants and products are each at their lowest found, and apart, from runs that aren't among those timed here. For a metal complex that any cycle doses, a whole silane, H2, O2, O3 and N2O, that is only among the forms in which it lands from the gas. Atoms count as bonded within 1.22 times the sum of their covalent radii plus 0.1 Å, and hollows of different stacking aren't told apart.", "search": "The learned potential PET-MAD began 18 scans and 40 guesses with the bonds half made, and refined the lowest, which it also tried at 24 other places. Another learned potential climbed from 32 copies of the lowest tops. DFT tried 3 of the lowest paths, and a lower one may exist. Moves between sites and conformers are taken to be faster than the step. One calculator jumped between all these structures, which is the likely cause of any warning on its trajectory's energy.", "known_errors": ["Against 15 barriers of small molecules on Ru, Rh, Ir and NiAl, derived from measurements (three are those of functionals that match molecular beams, one of them RPBE), the mean absolute error was 0.41 eV (46% of the mean size) in rev-vdW-DF2, 0.50 (55%) in r²SCAN+rVV10, 0.35 (39%) in optB88-vdW and 0.16 (18%) in RPBE. On average rev-vdW-DF2 put the 7 from the gas 0.56 eV (77%) too low, the 5 splittings on the surface 0.29 eV (31%) too low and the 3 recombinations 0.28 eV (22%) too high. In rev-vdW-DF2, 29 differences between them of over 0.2 eV (0.87 on average) were 58% off, and 86% had the right sign. So rev-vdW-DF2 missed our pass mark (0.2 eV and 25%, with differences under 50% off and 85% right in sign). RPBE met it. Trends between faces are barely tested. No measured case had a halogen, a precursor or a large ligand, or was on Mo or a silicide.", "In all 26 whole reactions that were checked against tabulated enthalpies (of metal halides, carbonyls and RuO₄), all four methods put the way from the gaseous precursor to the film too far uphill, by a mean 1.6 to 1.9 eV a molecule (47% to 57% of the mean size). Their spread doesn't show this error, and how it's shared among the steps is unknown.", "A random 162 steps were searched again on PET-MAD alone, about three times as hard and from another seed. In rev-vdW-DF2 its top was over 0.1 eV lower (about 14% of a typical barrier) in 24, and that much higher in 11. Only 10 of the lower ones were converged saddles that lead to the products, and those were at most 0.5 eV lower.", "As a test of the program alone, VASP made r²SCAN+rVV10 single points on the same structures for 1099 steps of smaller fragments without spin. Its barriers differed from our DFT code's by a mean 0.004 eV (0.6% of their mean size), and by at most 0.03."], "outcome": "The top is a saddle that was converged on DFT's forces, with a negative curvature along its mode. DFT relaxations from its two sides gave the structures before and after it. Those could stop at 0.05 eV/Å, so either may be a shelf and no true minimum. It's the highest point of a path of several stages, not all of which DFT followed.", "top_above_the_reactants_eV": {"rev-vdW-DF2": 0.11, "r²SCAN+rVV10": 0.06, "optB88-vdW": 0.06, "RPBE": 0.03, "range": "0.08 eV, of values near zero (0.05 eV without RPBE)"}, "reaction_energy_eV": {"rev-vdW-DF2": -0.47, "r²SCAN+rVV10": -0.5, "optB88-vdW": -0.55, "RPBE": -0.7, "range": "0.23 eV, 41% of their mean size (0.08 eV without RPBE)", "signs": "agree"}, "rates": {"about": "By transition-state theory, at kT/h over the highest in free energy of the top and the two sides, with no tunnelling, diffusion or count of equivalent paths. Where two fragments meet, a constant is per site, and is to be multiplied by both coverages. The adsorbate's atoms vibrate harmonically on a rigid slab, with imaginary modes and those under 50 cm⁻¹ raised to that, which understates the entropy of what is loosely bound.", "°C": [200, 300, 400], "forward": {"rev-vdW-DF2_zero_point_change_to_the_top_eV": -0.03, "rev-vdW-DF2_prefactor_over_the_top_at_300_°C_per_s": "4.8e+12", "log10_rate_constant_per_s": {"rev-vdW-DF2": [11.8, 12.0, 12.1], "r²SCAN+rVV10": [12.3, 12.4, 12.5], "optB88-vdW": [12.2, 12.4, 12.4], "RPBE": [12.6, 12.6, 12.7], "range": [0.8, 0.6, 0.6], "range_without_RPBE": [0.5, 0.4, 0.4]}}, "backward": {"rev-vdW-DF2_zero_point_change_to_the_top_eV": 0.01, "rev-vdW-DF2_prefactor_over_the_top_at_300_°C_per_s": "2.7e+11", "log10_rate_constant_per_s": {"rev-vdW-DF2": [5.2, 6.2, 7.0], "r²SCAN+rVV10": [5.4, 6.4, 7.1], "optB88-vdW": [4.8, 5.9, 6.7], "RPBE": [3.5, 4.8, 5.8], "range": [1.9, 1.6, 1.3], "range_without_RPBE": [0.6, 0.5, 0.4]}}}, "in_rev-vdW-DF2": {"apart": {"RuF5*": "Ru to 3 Ru; F to 1 Ru (×4)", "Zn*": "Zn to 3 Ru", "RuF4*": "Ru to 1 Ru; F to 1 Ru (×4)", "ZnF*": "Zn to 3 Ru"}, "along_the_path": {"before": {"eV_against_the_top_on_the_structures_mesh": -0.03, "parting_Ru1–F6_Å": 2.18, "forming_F6–Zn7_Å": 2.3, "bonded": "Ru to 3 Ru; F to 1 Ru (×3); Zn to 2 Ru"}, "top": {"eV_against_the_top_on_the_structures_mesh": 0.0, "parting_Ru1–F6_Å": 2.42, "forming_F6–Zn7_Å": 2.21, "bonded": "Ru to 3 Ru; F to 1 Ru (×3); Zn to 3 Ru"}, "after": {"eV_against_the_top_on_the_structures_mesh": -0.6, "parting_Ru1–F6_Å": 3.7, "forming_F6–Zn7_Å": 2.06, "bonded": "Ru to 1 Ru; F to 1 Ru (×3); Zn to 3 Ru"}}, "at_the_top": {"bonds_to_the_slab_Å": {"Ru1–Ru(s)": [2.5, 2.79, 2.86], "F4–Ru(s)": [2.12], "F5–Ru(s)": [2.13], "F6–Ru(s)": [2.17], "Zn7–Ru(s)": [2.47, 2.69, 3.04]}, "own_bonds_Å": {"Ru1–F2": 1.88, "Ru1–F3": 2.06, "Ru1–F4": 1.98, "Ru1–F5": 2.12, "F3–Zn7": 1.93, "F6–Zn7": 2.21}, "bader_charge_e": -1.0, "bader_charges_e": {"Ru1": 1.31, "F2": -0.52, "F3": -0.64, "F4": -0.57, "F5": -0.61, "F6": -0.67, "Zn7": 0.7}, "work_function_eV": {"clean": 5.3, "with_it": 6.12}, "d_band_centre_of_the_bonded_atoms_when_clean_eV": -1.46, "largest_move_of_a_slab_atom_Å": 0.09, "wavenumbers_cm-1": "97i 31 62 71 91 110 138 148 159 179 200 218 250 301 316 331 342 382 418 460 593", "structure_Å": "Ru1 0.00 0.00 2.18; F2 0.78 -0.32 3.87; F3 -0.46 1.80 3.06; F4 -1.91 -0.52 2.16; F5 0.08 -2.11 2.01; F6 2.00 1.36 2.11; Zn7 0.64 3.11 2.16; Ru(s) -1.74 -0.50 0.06; Ru(s) 1.08 -0.50 -0.02; Ru(s) -0.35 1.82 0.00; Ru(s) -0.30 -2.82 0.04; Ru(s) 2.40 1.84 0.03; Ru(s) 1.03 4.24 0.00"}}, "run_times": ["a search for a fragment's poses with the learned potential PET-MAD (70 atoms): 633 s on 16 vCPUs (AMD EPYC).", "a search for a step's saddles with the learned potential PET-MAD (71 atoms): 1,706 s on 16 vCPUs (Intel Xeon).", "rev-vdW-DF2 search for a saddle and its ends in our DFT code, with the learned potential PET-MAD choosing the steps (71 atoms): 2,737 s on 16 vCPUs (Intel Xeon).", "rev-vdW-DF2 relaxation of a slab in our DFT code (64 atoms): 29 s on 16 vCPUs (AMD EPYC).", "rev-vdW-DF2 single point on a slab in our DFT code, with a search for lower electronic states, 3 runs (64 to 71 atoms): 16 to 310 s each on 16 vCPUs (AMD EPYC).", "r²SCAN+rVV10 single point on a slab in our DFT code, with a search for lower electronic states, 2 runs (64 to 71 atoms): 130 to 408 s each on 16 vCPUs (AMD EPYC, Intel Xeon).", "optB88-vdW single point on a slab in our DFT code, with a search for lower electronic states, 2 runs (64 to 71 atoms): 32 to 159 s each on 16 vCPUs (AMD EPYC, Intel Xeon).", "RPBE single point on a slab in our DFT code, with a search for lower electronic states, 2 runs (64 to 71 atoms): 24 to 63 s each on 16 vCPUs (AMD EPYC, Intel Xeon).", "searches for saddles and their ends with a learned potential, and not DFT (71 atoms): 8 s on one shared H100.", "rev-vdW-DF2 force constants of an adsorbate by finite differences in our DFT code, 2 runs (71 atoms): 287 to 324 s each on 16 vCPUs (AMD EPYC, Intel Xeon)."]}